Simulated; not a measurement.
{"formula": "NpO2F2", "space_group": "R-3m", "property": "dielectric response", "method": {"name": "r²SCAN+rVV10 finite displacements for the vibrations and the Born charges, by forces and Berry phases, and HSE06 perturbation theory for the electronic permittivity, at 0 K, in its magnetic order and averaged over that order's domains", "program": "dft", "known_error": "In our tests of this method on magnetic insulators in which HSE06 gave a value, most of them with a U, the electronic permittivity was typically 5% from the measured one (12 crystals, whose mean errors reached 10%), and the static one typically 7% (15, many measured at room temperature, whose mean errors reached 21%), but no tested crystal was made of layers or chains."}, "notes": ["Perturbation theory here doesn't take r²SCAN with spin, so the electronic permittivity is HSE06's, on the same structure.", "The indices and the reflectance, at normal incidence, hold well below the gap and above the vibrations, and the polarisability is by Clausius and Mossotti's relation. A single permittivity is a mean over directions, and the single index and the reflectance follow from the mean electronic permittivity. The principal indices are listed lowest first, and the birefringence is their spread.", "Tensors have x along a and y in the plane of a and b, and a Born tensor is that of the atom at its site's listed position, with a row for each direction of the field.", "The listed frequencies are harmonic, at Γ and transverse, with each degenerate set given once. Stability away from Γ wasn't calculated.", "The remaining notes are on the crystal's structure and ground state.", "A partly filled 5f shell has several states in r²SCAN, and a calculation can end in one that is up to 0.1 eV per atom above the lowest, with another gap and another ranking of the magnetic orders.", "The ground state's moments on neptunium are the spins alone, without the orbital moments that spin–orbit coupling brings. The real moments on neptunium, and their order, may be quite different, or they may vanish.", "r²SCAN puts the filled 5f levels of neptunium too high and the empty ones too low, so the real gap may be much wider than r²SCAN's, as it was by 1.5 to 2 eV in our tests of three dioxides.", "The ground state's two gaps alone don't show whether spin–orbit coupling has inverted the bands.", "With spin–orbit coupling a gap in r²SCAN+rVV10 is usually too narrow, unless the bands are inverted, so it needn't be nearer the real one than the gap without.", "r²SCAN+rVV10 can choose the wrong magnetic order, or give one to a crystal that really has none."], "caution": "Some of these results are doubtful; see the notes after them.", "structure": {"cell": {"a": 4.176, "c": 15.014}, "sites": [["Np", "3a", 0, 0, 0], ["O", "6c", 0, 0, 0.1151], ["F", "6c", 0, 0, 0.335]], "relaxed_in": "r²SCAN+rVV10", "starting_structure": "a calculated one from the Materials Project"}, "values": {"static_permittivity": 5.89, "electronic_permittivity": 2.62, "ionic_permittivity": 3.27, "refractive_index": 1.62, "principal_refractive_indices": [1.586, 1.586, 1.687], "birefringence": 0.101, "reflectance_below_the_gap": 0.056, "electronic_polarisability_Å3_per_formula_unit": 6.34, "static_permittivity_tensor": [[7.12, 0, 0], [0, 7.12, 0], [0, 0, 3.45]], "electronic_permittivity_tensor": [[2.51, 0, 0], [0, 2.51, 0], [0, 0, 2.85]], "born_charges_e": [{"site": "Np", "mean": 4.68, "tensor": [[4.51, 0, 0], [0, 4.51, 0], [0, 0, 5.0]]}, {"site": "O", "mean": -1.0, "tensor": [[-0.42, 0, 0], [0, -0.42, 0], [0, 0, -2.16]]}, {"site": "F", "mean": -1.34, "tensor": [[-1.84, 0, 0], [0, -1.84, 0], [0, 0, -0.34]]}], "infrared_active_frequencies_cm-1": [212, 249, 275, 994], "permittivity_that_each_adds": [0.05, 2.3, 0.77, 0.15], "other_optical_frequencies_cm-1": [95, 192, 440, 940], "highest_polar_longitudinal_frequency_cm-1": 1071}, "ground_state": {"method": "r²SCAN+rVV10", "program": "dft", "energy_above_hull_meV_per_atom": 11, "magnetic_order": "antiferromagnetic", "kind_of_order_is_decided_in_this_method": false}, "notes_on_the_results": {"notes": ["Of the 3.27 that the ions add to the mean permittivity, 2.30 comes from the vibration at 249 cm⁻¹ (kinetic energy 84% F) and 0.77 from that at 275 cm⁻¹ (80% O and 16% Np). The polar vibrations' mean frequency, weighted by what each adds and taken over inverse squares, is 261 cm⁻¹.", "The lowest optical vibration's kinetic energy is 100% F, and the highest one's 88% O and 12% Np.", "Spin–orbit coupling may invert the bands, and these values, which leave it out, could then be far off.", "Where the gap without exact exchange is narrow or closed, as it is here, HSE06's electronic permittivity can be far off.", "Whether it has a gap depends on its magnetic state, since it is a metal in at least one other that was tried.", "The structure's symmetry forbids piezoelectricity.", "A comparison in PBEsol, with a U of 4 eV on Np, without dispersion forces, on the crystal relaxed again, gave no result. The electrons, or their response, did not reach self-consistency. That relaxation, and any run in PBEsol with phonons or Berry phases, count in this record's times, but not in its values.", "The remaining notes are on the crystal's structure and ground state.", "The crystal lies 11 meV per atom above another structure of this formula, one from the Materials Project in space group R-3m too, with much the same sites.", "The magnetic order is undecided, since the lowest states are too close to rank with confidence.", "The pattern of the opposed spins is in doubt, since the order that was lowest in rougher runs seems to lack a change of structure by which the ground state gained.", "In its magnetic order, a distortion strains the crystal by up to 0.8%, which is averaged out in the structure that is given."]}, "run_times": {"this_property": ["r²SCAN+rVV10 finite-difference Γ-point phonons with their ground state (20 atoms, 81 k-points, spin-polarised): 70 min on 16 vCPUs (AMD EPYC).", "r²SCAN+rVV10 single point with Berry-phase polarisation, 21 runs (20 atoms, 9×9×9 k-mesh, spin-polarised): 6.8 to 26 min each on 16 vCPUs (AMD EPYC), summing to 5.5 h.", "r²SCAN+rVV10 single point with Berry-phase polarisation, with its SCF unconverged (20 atoms, 9×9×9 k-mesh, spin-polarised): 32 min on 16 vCPUs (AMD EPYC).", "HSE06 single point (20 atoms, 36 k-points, spin-polarised): 9.8 min on 16 vCPUs (AMD EPYC).", "HSE06 DFPT permittivity and Born charges with their ground state (20 atoms, 36 k-points, spin-polarised): 29 min on 32 vCPUs (Intel Xeon).", "PBEsol+U single point, 4 runs (20 atoms, spin-polarised): from 25 s (24 k-points, light settings) to 44 s (36 k-points) on 4 vCPUs (AMD EPYC), summing to 2.2 min.", "PBEsol+U search for the lowest filling of the orbitals, 2 runs (20 atoms, 12 k-points, spin-polarised, light settings): 19 to 50 s each on 4 vCPUs (AMD EPYC).", "PBEsol+U relaxation, 3 runs (20 atoms, spin-polarised): from 19 s (36 k-points, 2 steps) to 5.2 min (36 k-points, 29 steps) on 16 vCPUs (AMD EPYC), summing to 6.6 min.", "PBEsol+U single point with band energies, 2 runs (20 atoms, 108 k-points, spin-polarised): 29 s (bands at 51 k-points) and 38 s (bands at 5 k-points) on 16 vCPUs (AMD EPYC).", "PBEsol+U DFPT Γ-point phonons, permittivity and Born charges with their ground state, with its SCF unconverged, 2 runs (20 atoms, 36 k-points, spin-polarised): 32 to 62 min each on 16 vCPUs.", "Together these used 161 vCPU-hours."]}}